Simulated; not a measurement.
{"formula": "InPO4·2H2O", "space_group": "P2_1/c", "property": "orbital make-up of the electronic states", "method": {"name": "r²SCAN, with Löwdin's projections of the states", "program": "our DFT code", "known_error": "In our tests on 61 crystals, our DFT code and VASP agreed within 0.05 eV on a centre and 1 point on a share nine times in ten, but another choice of orbitals often changes a share by 10 to 60% of itself, and typically moves a centre by 0.1 eV, or by 0.3 for an early metal's d and 0.7 for a metal's p."}, "notes": ["Our DFT code projects the states on free atoms' orbitals, made orthogonal by Löwdin's method, and our own script averages over energy, so counts and shares are approximate.", "A shell's centre is the mean energy of the middle 80% of its filled states, over all its element's atoms, and its marks are the means around their 10% and 90% points. Its count includes its share of the bonds, so a formally empty shell has one too.", "What a shell has below the lowest energy that is counted, as in the 2s bands of N, O and F, is left out, so its count can be short.", "Energies are from the valence-band top, and states are counted down to −12 eV, or −17 for In 5s. A shell may have gaps between its marks, so its centre is a mean and needn't be a level. Weight in a distant band can pull a mark far out, and the centre too.", "The shares of the highest filled and the lowest empty state are means over any states that are degenerate with them. Those within 0.3 eV can differ, since a flatter band nearby can outweigh that state.", "The rest of the states lies in shells that aren't named, such as most elements' outer s, or in no orbital, as between the atoms.", "These states are calculated without spin–orbit coupling, which would split In 5p.", "The remaining notes are on the crystal's structure and ground state.", "The gap in r²SCAN is typically 20 to 30% too narrow, by our tests."], "caution": "The crystal's structure or ground state is in some doubt; see the notes after the results.", "values": {"filled_shells": {"In 5s": {"electrons_per_atom": 0.5, "centre_eV": -6.07, "lower_mark_eV": -8.0, "upper_mark_eV": -2.7}, "In 5p": {"electrons_per_atom": 0.7, "centre_eV": -4.19, "lower_mark_eV": -6.9, "upper_mark_eV": -1.7}, "H 1s": {"electrons_per_atom": 0.4, "centre_eV": -6.54, "lower_mark_eV": -7.5, "upper_mark_eV": -3.8}, "P 3p": {"electrons_per_atom": 1.0, "centre_eV": -4.51, "lower_mark_eV": -6.2, "upper_mark_eV": -2.2}, "O 2p": {"electrons_per_atom": 5.0, "centre_eV": -2.69, "lower_mark_eV": -6.7, "upper_mark_eV": -0.3}}, "shares_within_0.3_eV_of_the_valence_band_top_percent": {"O 2p": 98, "the rest": 2}, "shares_within_0.3_eV_of_the_conduction_band_bottom_percent": {"In 5s": 42, "H 1s": 15, "O 2p": 8, "In 5p": 2, "the rest": 33}, "shares_of_the_highest_filled_state_percent": {"O 2p": 98, "the rest": 1}, "shares_of_the_lowest_empty_state_percent": {"In 5s": 42, "H 1s": 17, "O 2p": 6, "In 5p": 1, "the rest": 35}}, "structure": {"cell": {"a": 5.385, "b": 10.391, "c": 10.084, "beta": 118.81}, "sites": [["In", "4e", 0.1229, 0.1714, 0.2111], ["H", "4e", 0.0869, 0.0394, 0.7419], ["H", "4e", 0.3751, 0.1546, 0.5288], ["H", "4e", 0.3589, 0.5466, 0.2891], ["H", "4e", 0.4035, 0.6857, 0.0258], ["P", "4e", 0.2676, 0.6431, 0.6742], ["O", "4e", 0.06, 0.6666, 0.7362], ["O", "4e", 0.161, 0.7091, 0.5193], ["O", "4e", 0.1506, 0.5501, 0.2402], ["O", "4e", 0.2961, 0.4966, 0.66], ["O", "4e", 0.42, 0.1377, 0.447], ["O", "4e", 0.4413, 0.2011, 0.7146]], "relaxed_in": "r²SCAN", "starting_structure": "a measured one from the Crystallography Open Database"}, "ground_state": {"method": "r²SCAN", "program": "our DFT code", "energy_above_hull_meV_per_atom": 0, "magnetic_order": "none"}, "notes_on_the_results": {"notes": ["The remaining notes are on the crystal's structure and ground state.", "The crystal's relaxation moved far from the starting structure."]}, "run_times": {"this_property": ["Our DFT code, r²SCAN single point with density of states (48 atoms, 45 k-points, 462-point k-mesh for the density of states): 85 s on 16 vCPUs (AMD EPYC)."]}}